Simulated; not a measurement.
{"material": "perovskite BaSnO₃, as a (001) film at −3% biaxial strain", "wanted": "its permittivity, soft modes and gap, as a capacitor's dielectric", "series": ["perovskite BaMO₃, as a (001) film at −3% biaxial strain: M changes", "perovskite BaSnO₃, as a (001) film under biaxial strain: the strain changes", "perovskite ASnO₃, as a (001) film at −3% biaxial strain: A changes"], "method": "Plane-wave PAW DFT in VASP 6.6.1 (a patched build, r10), at 0 K and without spin, in a neutral periodic cell, Ba₄Sn₄O₁₂. It has a cutoff of 600 eV, mostly the GW potentials, a correction for Pulay stress, and 16 k-points, moved a quarter of a step off Γ. The learned potential PET-MAD searched for distortions from 34 shaken starts, in 2 orientations, and PBEsol relaxed its lowest 2 minima and went on from the lowest. Each functional relaxed the atoms and the lattice itself, and went on downhill wherever a vibration at Γ was unstable, alone or with a strain, whose stiffness was taken from the learned potential. So only distortions with this cell's period were tried. The film is a bulk cell with no surfaces, which can stretch and shear out of its plane. Its strain is counted from the stress-free cell's lattice in the same functional, made cubic at its own volume, and is positive in tension. Force constants are by central differences: along all 57 directions in PBEsol, and along the soft and polar ones (12 in r²SCAN+rVV10 and 12 in the LDA) in the others, with PBEsol's between the rest. Optical permittivities and Born charges are by perturbation theory, which VASP doesn't have for meta-GGAs. So each permittivity that is labelled r²SCAN+rVV10 has that functional's structure and forces, but PBEsol's optical part and Born charges on that structure. For fields of 1 MV/cm, the atoms are relaxed at fixed strain under the field's forces on their zero-field Born charges, with the symmetry that the field leaves. Gaps are on a finer mesh through Γ. A hybrid's is for the r²SCAN+rVV10 structure, as PBEsol's gap there plus the hybrid's change from it on a coarse mesh. The dielectric-dependent hybrid is PBE0 with its share of exact exchange set to 1 over PBEsol's mean optical permittivity there.", "definitions": "Permittivities are relative and at fixed strain, for one domain with classical ions at 0 K, and have no part from moving walls, hopping defects or carriers. a, b and c are the conventional axes of the ideal perovskite structure, as this cell deforms them. Where it shears them, values along a, b and c are along the three perpendicular directions that lie nearest to them. A mean is a third of the trace. A numerical range is for every force constant being 0.1 eV/Å² stiffer or softer, and a permittivity is given as over a value where a direction that carries a dipole is too flat to resolve. The permittivity between two fields is the change in electric displacement over the change in field, each applied to the relaxed cell. An axis's soft mode is the lowest transverse vibration that gives at least a tenth of the ions' permittivity along it, or else the one that gives most. Where several give about a tenth, a slight change in the forces can change which that is. Even with no strain, a film's plane can split equal vibrations, and so their share. A negative frequency is an imaginary one. A polar distortion is one that allows a polarisation which the ions on their ideal sites wouldn't, and may be only a dopant's off-centring. Shifts are from the nearest ideal sites, less the anions' mean shift. Their polarisation has no part from the electrons, and includes that of the atoms that move around a dopant or vacancy, which isn't ferroelectricity. Space groups hold within 0.012 Å, and coordinations are Hoppe's effective ones. A cell's framework is the bonds of the cations on Sn's sites, up to 1.3 times each one's mean length. The cell counts as its phase while it keeps most of the ideal framework's bonds, gains few others, and keeps roughly its shape, so it may be tilted, distorted, or rebuilt around a dopant.", "known_errors": ["Against measurements, where the first method is judged by marks that were set beforehand. In these checks alone, a cell with any polar distortion counts as having a 1/ε of 0, since none of the measured crystals is ferroelectric.", "1/ε of zirconates, hafnates, scandates and like perovskites at room temperature, in r²SCAN+rVV10, PBEsol and the LDA: 22 values are off by a mean 10%, 13% and 11%, or with signs −2.5%, −8% and −2.3% (mark 20%). That passes.", "1/ε between undoped oxides or their axes, in r²SCAN+rVV10, PBEsol and the LDA: 20 changes are off by 23%, 24% and 26% of their mean size (mark 50%); the sign is right in 20, 20 and 20 of 20 (mark 80%). That passes. Scored again afterwards, with each polar cell's own permittivity: 20 changes are off by 24%, 26% and 26% of their mean size; the sign is right in 20, 19 and 20 of 20.", "Anatase's soft mode under strain, with no measurement on strained rutile, in r²SCAN+rVV10, PBEsol and the LDA: 3 changes are off by 113%, 121% and 62% of their mean size (mark 50%); the sign is right in 3, 3 and 3 of 3 (mark 100%). That misses.", "The permittivity in a field has no check against measurements for such oxides.", "Undoped oxides' soft modes at room temperature, in r²SCAN+rVV10, PBEsol and the LDA: 11 values are off by a mean 17%, 27% and 15%, or with signs −14%, −27% and −9% (mark 15%). That misses.", "Lattice constants from rutile to RuO₂, IrO₂ and SnO₂, in r²SCAN+rVV10, PBEsol and the LDA: 6 changes are off by 10%, 17% and 16% of their mean size (mark 20%); the sign is right in 6, 6 and 6 of 6 (mark 100%). That passes.", "Undoped oxides' lattice constants at room temperature, in r²SCAN+rVV10, PBEsol and the LDA: 12 values are off by a mean 0.2%, 0.3% and 1.2%, or with signs −0.2%, −0.3% and −1.2% (mark 0.5%). That passes.", "Undoped oxides' optical permittivity, which for the first method is PBEsol's on its structure, in r²SCAN+rVV10, PBEsol and the LDA: 7 values are off by a mean 15%, 16% and 15%, or with signs 15%, 16% and 15% (mark 10%). That misses.", "Undoped oxides' gaps, mostly optical ones, in HSE06, the dielectric-dependent hybrid, r²SCAN+rVV10, PBEsol and the LDA: 18 values are off by a mean 8%, 6%, 29%, 42% and 40%, or with signs −2.6%, 3.0%, −29%, −42% and −40% (mark 10%); 11 changes are off by 38%, 20%, 38%, 48% and 43% of their mean size (mark 50%); the sign is right in 10, 11, 10, 9 and 10 of 11 (mark 80%). That passes.", "A ferroelectric cell's permittivity is that of one frozen domain. So a dopant or strain that makes it more polar can lower it here, and yet raise it at room temperature, by bringing the Curie point nearer. No such permittivity has a check against measurements.", "A finer k-mesh moved a soft mode's force constant by up to 0.1 eV/Å² in rutile, anatase and SrTiO₃, which is about 3% of a permittivity of 100, and 30% of one of 1,000. Equivalent axes can differ by as much. Four cases were repeated whole on finer meshes, which moved their gaps by under 1%.", "In the first 63 repeats in Quantum ESPRESSO, with other potentials, PBEsol's 1/ε differed by a median 3%. Soft crystals differed more: KTaO₃'s permittivity was about 330 here and 2,500 there, and BaO's 109 and 75.", "The learned potential slightly favours polar forms. Of the first 135 cells that were searched again from another seed, two ended lower, by 1 and 4 meV per formula unit. "], "static_permittivity_normal_to_the_film": {"r²SCAN+rVV10": 21.7, "PBEsol": 23.5, "LDA": 22.0}, "static_permittivity_along_a_b_c": {"r²SCAN+rVV10": [14.3, 14.3, 21.7], "PBEsol": [15.6, 15.6, 23.5], "LDA": [14.8, 14.8, 22.0]}, "mean_static_permittivity": {"r²SCAN+rVV10": 16.8, "PBEsol": 18.2, "LDA": 17.2}, "optical_permittivity_along_a_b_c": {"PBEsol on the r²SCAN+rVV10 structure": [4.73, 4.73, 4.84], "PBEsol": [4.78, 4.78, 4.91], "LDA": [4.64, 4.64, 4.77]}, "normal to the film": {"static_permittivity's_numerical_range": {"r²SCAN+rVV10": [21.4, 22.0], "PBEsol": [23.1, 23.8], "LDA": [21.7, 22.3]}, "permittivity_between_fields_of_±1_MV_per_cm": {"r²SCAN+rVV10": 21.7, "PBEsol": 23.5, "LDA": 22.0}, "polarisation_gained_in_each_field_uC_per_cm2": {"r²SCAN+rVV10": [1.83, 1.83], "PBEsol": [1.99, 1.99], "LDA": [1.86, 1.86]}, "energy_stored_in_each_field_J_per_cm3": {"r²SCAN+rVV10": [0.91, 0.91], "PBEsol": [0.98, 0.98], "LDA": [0.94, 0.94]}}, "soft_mode_along_a_b_c_per_cm": {"r²SCAN+rVV10": [149, 149, 221], "PBEsol": [141, 141, 209], "LDA": [147, 147, 218]}, "its_share_of_the_ions'_permittivity": {"r²SCAN+rVV10": [0.23, 0.23, 0.84], "PBEsol": [0.22, 0.22, 0.89], "LDA": [0.2, 0.2, 0.9]}, "the_cell's_lowest_and_highest_optical_vibration_per_cm": {"PBEsol": [91, 780]}, "gap_eV": {"r²SCAN+rVV10": 2.2, "PBEsol": 1.5, "LDA": 1.77, "HSE06": 3.2, "dielectric-dependent hybrid": 3.56}, "dielectric-dependent_hybrid's_share_of_exact_exchange": 0.21, "space_group": {"r²SCAN+rVV10": "I4/mcm", "PBEsol": "I4/mcm", "LDA": "I4/mcm"}, "a_b_c_A": {"r²SCAN+rVV10": [3.997, 3.997, 4.219], "PBEsol": [3.999, 3.999, 4.234], "LDA": [3.963, 3.963, 4.195]}, "angles_deg": {"r²SCAN+rVV10": [90.0, 90.0, 90.0], "PBEsol": [90.0, 90.0, 90.0], "LDA": [90.0, 90.0, 90.0]}, "volume_per_formula_unit_A3": {"r²SCAN+rVV10": 67.41, "PBEsol": 67.7, "LDA": 65.87}, "mean_polar_shift_of_Sn_along_a_b_c_A": {"r²SCAN+rVV10": [0.0, 0.0, 0.0], "PBEsol": [0.0, 0.0, 0.0], "LDA": [0.0, 0.0, 0.0]}, "mean_angle_at_the_anions_that_join_octahedra_deg": {"r²SCAN+rVV10": 173.0, "PBEsol": 169.6, "LDA": 169.7}, "as_a_film": {"normal_along_a_b_c": [0.0, 0.0, 1.0], "mean_stress_in_the_plane_GPa": {"r²SCAN+rVV10": -10.8, "PBEsol": -8.9, "LDA": -9.9}, "energy_over_the_stress-free_cell_meV_per_formula_unit": {"r²SCAN+rVV10": 141.2, "PBEsol": 111.2, "LDA": 121.7}}, "what_explains_them_in_r²SCAN+rVV10": {"by_element": {"Ba": {"mean_bond_A": 2.856, "shortest_bond_A": 2.783, "coordination": 11.4, "largest_shift_A": 0.0, "mean_PBEsol_born_charge_along_a_b_c_e": [2.79, 2.79, 2.81]}, "Sn": {"mean_bond_A": 2.034, "shortest_bond_A": 2.007, "coordination": 5.9, "largest_shift_A": 0.0, "mean_PBEsol_born_charge_along_a_b_c_e": [4.35, 4.35, 4.49]}, "O": {"largest_shift_A": 0.18, "mean_PBEsol_born_charge_along_a_b_c_e": [-2.38, -2.38, -2.43]}}, "framework's_bonds": {"ideal": 24, "lost": 0, "new": 0}, "valence_edge": {"over_the_mean_potential_at_the_oxygen_cores_eV": 121.9, "elements'_shares": {"O": 0.98}}, "conduction_edge": {"over_the_mean_potential_at_the_oxygen_cores_eV": 124.1, "elements'_shares": {"Sn": 0.64, "O": 0.36}}}, "changes": {"from": "perovskite BaSnO₃, as a (001) film at 0% biaxial strain", "1000 over the static permittivity normal to the film": {"r²SCAN+rVV10": -8.4, "PBEsol": -3.6, "LDA": -3.3, "methods_agree_on_the_sign": "yes"}, "1000 over the mean static permittivity": {"r²SCAN+rVV10": 5.1, "PBEsol": 8.4, "LDA": 9.1, "methods_agree_on_the_sign": "yes"}, "the permittivity between fields of ±1 MV/cm normal to the film": {"r²SCAN+rVV10": 3.4, "PBEsol": 1.9, "LDA": 1.5, "methods_agree_on_the_sign": "yes"}, "the gap, in eV": {"r²SCAN+rVV10": 0.58, "PBEsol": 0.54, "LDA": 0.56, "HSE06": 0.57, "dielectric-dependent hybrid": 0.66, "methods_agree_on_the_sign": "yes"}}, "r²SCAN+rVV10_structure": {"cell_A": [[3.997, 3.997, 0.0], [3.997, -3.997, 0.0], [0.0, 0.0, -8.438]], "fractional_positions": {"Ba": "0.0000 0.0000 0.5000; 0.0000 0.0000 0.0000; 0.5000 0.5000 0.5000; 0.5000 0.5000 0.0000", "Sn": "0.0000 0.5000 0.7500; 0.0000 0.5000 0.2500; 0.5000 0.0000 0.7500; 0.5000 0.0000 0.2500", "O": "0.0000 0.5000 0.5000; 0.0000 0.5000 0.0000; 0.2271 0.2271 0.7500; 0.5000 0.0000 0.5000; 0.2729 0.2729 0.2500; 0.5000 0.0000 0.0000; 0.2729 0.7271 0.7500; 0.2271 0.7729 0.2500; 0.7271 0.2729 0.7500; 0.7729 0.7729 0.7500; 0.7729 0.2271 0.2500; 0.7271 0.7271 0.2500"}}, "run_times": ["a search with the learned potential PET-MAD, 2 runs (20 atoms): 47 to 73 s each on 16 vCPUs (AMD EPYC).", "PBEsol relaxation in VASP, 6 runs (20 atoms): 140 to 409 s each on 16 vCPUs (AMD EPYC).", "PBEsol forces on displaced atoms in VASP, 3 runs (20 atoms): 378 to 769 s each on 16 vCPUs (AMD EPYC, Intel Xeon).", "r²SCAN+rVV10 relaxation in VASP, 2 runs (20 atoms): 1,387 to 1,662 s each on 16 vCPUs (AMD EPYC).", "PBEsol permittivity and Born charges by perturbation theory in VASP, 3 runs (20 atoms): 817 to 1,087 s each on 16 vCPUs (AMD EPYC).", "r²SCAN+rVV10 forces on displaced atoms in VASP, 4 runs (20 atoms): 514 to 1,218 s each on 16 vCPUs (AMD EPYC, Intel Xeon).", "r²SCAN+rVV10 relaxation under constant forces in VASP (20 atoms): 1,068 s on 16 vCPUs (AMD EPYC).", "r²SCAN+rVV10 levels on a fine mesh in VASP (20 atoms): 333 s on 16 vCPUs (AMD EPYC).", "PBEsol relaxation under constant forces in VASP (20 atoms): 199 s on 16 vCPUs (Intel Xeon).", "PBEsol levels on a fine mesh in VASP, 3 runs (20 atoms): 127 to 192 s each on 16 vCPUs (AMD EPYC, Intel Xeon).", "LDA relaxation in VASP, 2 runs (20 atoms): 349 to 380 s each on 16 vCPUs (AMD EPYC).", "LDA forces on displaced atoms in VASP, 2 runs (20 atoms): 309 to 438 s each on 16 vCPUs (AMD EPYC).", "LDA permittivity and Born charges by perturbation theory in VASP (20 atoms): 906 s on 16 vCPUs (AMD EPYC).", "LDA relaxation under constant forces in VASP (20 atoms): 184 s on 16 vCPUs (AMD EPYC).", "LDA levels on a fine mesh in VASP (20 atoms): 192 s on 16 vCPUs (AMD EPYC).", "HSE06 single point in VASP, 2 runs (20 atoms): 479 to 569 s each on 32 vCPUs (AMD EPYC).", "dielectric-dependent hybrid single point in VASP (20 atoms): 440 s on 32 vCPUs (AMD EPYC)."]}